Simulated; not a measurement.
{"formula": "Zr6MoIr5", "space_group": "Cmmm", "property": "Bader charges", "method": {"name": "r²SCAN, with Bader's analysis of the density", "program": "our DFT code", "known_error": "In our tests on over 100 crystals, our DFT code's and VASP's mean charges of an element differed by 0.01 e in the median, and by about 0.3 e at most, in perchlorates, where our DFT code's match a calculation with all the electrons."}, "notes": ["Sites are numbered by element in the order of the structure's list, and are given only where an element's atoms differ by 0.05 e or more.", "A Bader charge is not an oxidation state: in a salt it's usually smaller, and in an alloy it also counts how the atoms share the space.", "Our own script averages the atoms' charges, and gives any maximum of the density on a bond between two like atoms of a non-metal or metalloid to those atoms.", "Electrons between the atoms, as in an electride, count as an atom's unless the density has a maximum there.", "The values leave out spin–orbit coupling."], "values": {"mean_charges_e": {"Zr": 1.64, "Mo": -0.75, "Ir": -1.82}, "charges_of_unlike_sites_e": {"Zr1": 1.6, "Zr2": 1.66, "Ir1": -1.87, "Ir2": -1.92, "Ir3": -1.69}, "mean_basin_volumes_Å3": {"Zr": 12.8, "Mo": 20.0, "Ir": 23.5}}, "structure": {"cell": {"a": 4.617, "b": 13.853, "c": 6.699}, "sites": [["Zr", "4k", 0, 0, 0.25], ["Zr", "8n", 0, 0.3335, 0.251], ["Mo", "2b", 0.5, 0, 0], ["Ir", "2c", 0.5, 0, 0.5], ["Ir", "4i", 0, 0.1674, 0], ["Ir", "4j", 0, 0.1679, 0.5]], "relaxed_in": "r²SCAN", "starting_structure": "a calculated one from the Alexandria database"}, "ground_state": {"method": "r²SCAN", "program": "our DFT code", "energy_above_hull_meV_per_atom": 43, "magnetic_order": "none"}, "run_times": {"this_property": ["Our DFT code, r²SCAN single point with Bader charges (12 atoms, 432 k-points): 14 s on 16 vCPUs (AMD EPYC)."]}}